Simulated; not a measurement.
{"formula": "Li6Pu2O7", "space_group": "P-1", "property": "magnetic ground state among collinear orders", "method": {"name": "r²SCAN", "program": "dft", "known_error": "On compounds of Ce, Yb and the actinides in our tests, it told rightly whether a magnet has a net moment or is an antiferromagnet in 29 of 41, and gave moments to 30 of 43 that have no magnetic order."}, "notes": ["The moments are spins alone, and a site's is that within a sphere whose radius is about 0.4 of its atom's shortest bond.", "A label such as O2 counts that element's sites, in the structure's order.", "The values with spin–orbit coupling rest on a further run, with no atom moved and the spins started along c. All the others leave it out. A small change in an actinide's spin doesn't show that the coupling matters little.", "A partly filled 5f shell has several states in r²SCAN, and a calculation can end in one that is up to 0.1 eV per atom above the lowest, with another gap and another ranking of the magnetic orders.", "The moments on plutonium are the spins alone, without the orbital moment, which opposes the spin and is usually as large or larger. The real moments on plutonium, and their order, may be quite different, or they may vanish.", "r²SCAN puts the filled 5f levels of plutonium too high and the empty ones too low, so the real gap may be much wider than r²SCAN's, as it was by 1.5 to 2 eV in our tests of three dioxides."], "caution": "Some of these results are doubtful; see the notes after them.", "values": {"magnetic_order": "antiferromagnetic", "kind_of_order_is_decided_in_this_method": true, "net_moment_μB_per_formula_unit": 0.0, "site_moments_μB": {"Pu": [3.48, -3.48], "O2": [0.04, -0.04], "O4": [0.05, -0.05]}, "with_spin_orbit": {"sizes_of_spin_moments_μB": {"Pu": 3.32}}, "without_it_on_the_same_k_points": {"sizes_of_spin_moments_μB": {"Pu": 3.48}}, "list_of_orders": [{"order": "the ground state's order (spins opposed in none of the Pu–Pu pairs at 3.55 Å, all at 4.60 Å and none at 5.33 Å)", "energy_meV_per_magnetic_atom": -3.6}, {"order": "spins opposed in none of the Pu–Pu pairs at 3.55 Å, all at 4.60 Å and all at 5.33 Å", "energy_meV_per_magnetic_atom": -3.6}, {"order": "spins opposed in all of the Pu–Pu pairs at 3.55 Å, all at 4.60 Å and all at 5.33 Å", "energy_meV_per_magnetic_atom": -2.4}, {"order": "spins opposed in all of the Pu–Pu pairs at 3.55 Å, all at 4.60 Å and none at 5.33 Å", "energy_meV_per_magnetic_atom": -2.2}, {"order": "parallel spins", "energy_meV_per_magnetic_atom": 0}]}, "structure": {"cell": {"a": 5.905, "b": 5.649, "c": 5.974, "alpha": 66.88, "beta": 86.46, "gamma": 85.48}, "sites": [["Li", "2i", 0.1714, 0.2116, 0.1602], ["Li", "2i", 0.1279, 0.4129, 0.6655], ["Li", "2i", 0.5286, 0.7674, 0.5724], ["Pu", "2i", 0.3321, 0.7454, 0.0585], ["O", "1a", 0, 0, 0], ["O", "2i", 0.1802, 0.4308, 0.3422], ["O", "2i", 0.34, 0.5032, 0.8378], ["O", "2i", 0.4515, -0.008, 0.2481]], "relaxed_in": "r²SCAN", "starting_structure": "a calculated one from the Open Quantum Materials Database"}, "ground_state": {"method": "r²SCAN", "program": "dft", "energy_above_hull_meV_per_atom": 44}, "notes_on_the_results": {"notes": ["By their coarse meshes of k-points, the list's energies can be several meV off.", "The crystal's relaxation moved far from the starting structure.", "Spins are parallel out to 3.55 Å, and opposed in all of the Pu–Pu pairs at 4.60 Å and in all at 5.21 Å. The spins form alternating (102) layers, 2.5 Å apart. The pairs that O bridges at over 140° are Pu–O–Pu at 4.60 Å (180°), all opposed.", "This is the lowest state found from 21 collinear starts. The list's distances and energies, per Pu, are from rougher runs with fewer k-points, on the structure relaxed from parallel spins. With the full k-points, and relaxed only where that promised a gain, this state lies 3.6 meV per Pu below parallel spins. Relaxing this order promised next to no gain, so its structure is the one to which the parallel start relaxed. The list leaves out further states, from +0.4 up."]}}